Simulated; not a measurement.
{"formula": "K4BeP2", "space_group": "R-3m", "property": "phonon spectrum", "method": {"name": "harmonic phonons by finite displacements in r²SCAN+rVV10", "program": "The DFT code for the forces and phonopy 4.13 for the interpolation, with our own scripts for the force constants and sums", "known_error": "In our tests of r²SCAN on insulators without moments, the highest optical frequency at Γ, without any longitudinal shift, was typically 1.3% from the measured one (91 crystals) and the entropy at 298 K 1.2% (62), with nine in ten within about 6 and 4%, but one soft polar mode was 30% too low."}, "notes": ["The force constants are from frozen waves at 8 distinct wavevectors, on a superlattice that is at least 21 Å across.", "The LO–TO splitting is from Born charges and ε∞ found by perturbation theory with r²SCAN.", "The optical frequencies at Γ are without the shift of the longitudinal modes.", "The sums over the modes are given whether or not the crystal survives to each temperature, and leave out anharmonicity and thermal expansion.", "An instability between the calculated wavevectors could be missed, as could a weak one to a uniform strain.", "The Debye temperature is that of a Debye spectrum with the same mean frequency, and can lie far from the usual one, which rests on the sound waves.", "The dispersion's lines are in the reciprocal axes of the conventional cell, and run from Γ up to the wave that doubles the primitive cell. A point with * is interpolated, which is least sure for the lowest branches, and can make a real mode imaginary. At ζ = 0 the longitudinal modes have their shift for that direction.", "Wavevectors q are in the reciprocal axes of the conventional cell.", "The remaining notes are on the crystal's structure and ground state.", "The gap in r²SCAN+rVV10 is typically 20 to 30% too narrow, by our tests."], "values": {"has_imaginary_modes": false, "highest_frequency_cm-1": 900, "optical_frequencies_at_gamma_cm-1": [55, 55, 78, 84, 107, 107, 123, 123, 124, 147, 162, 162, 162, 162, 347, 347, 374, 878], "highest_longitudinal_frequency_at_gamma_cm-1": 900, "frequencies_at_zone_boundary_cm-1": {"q = (0, 0, 3/2)": [27, 27, 41, 41, 67, 79, 115, 115, 119, 119, 119, 124, 148, 162, 162, 163, 163, 348, 348, 378, 900], "q = (1/2, 0, 1/2)": [49, 56, 63, 73, 78, 90, 92, 105, 112, 123, 124, 145, 147, 156, 158, 166, 169, 348, 350, 369, 866], "q = (0, 1/2, 1)": [53, 53, 64, 86, 88, 91, 94, 103, 106, 119, 120, 140, 145, 157, 165, 167, 168, 348, 350, 369, 869]}, "dispersion_cm-1": {"(ζ, 0, 0)": {"ζ = 0": [0, 0, 0, 55, 55, 78, 84, 107, 108, 123, 123, 123, 147, 162, 162, 162, 210, 347, 349, 374, 878], "ζ = 3/8*": [45, 56, 63, 64, 76, 93, 93, 110, 112, 114, 125, 132, 145, 157, 158, 166, 186, 348, 350, 370, 867], "ζ = 3/4": [43, 49, 64, 66, 78, 87, 97, 105, 106, 115, 120, 131, 141, 159, 165, 166, 185, 348, 349, 372, 880], "ζ = 9/8*": [31, 37, 50, 59, 63, 75, 101, 110, 114, 118, 119, 126, 145, 161, 164, 165, 181, 348, 348, 375, 892], "ζ = 3/2": [53, 53, 64, 86, 88, 91, 94, 103, 106, 119, 120, 140, 145, 157, 165, 167, 168, 348, 350, 369, 869]}, "(ζ, ζ, 0)": {"ζ = 0": [0, 0, 0, 55, 55, 78, 84, 107, 108, 123, 123, 123, 147, 162, 162, 162, 210, 347, 349, 374, 878], "ζ = 1/6*": [36, 54, 57, 66, 74, 93, 99, 99, 103, 115, 122, 129, 145, 160, 160, 164, 196, 348, 349, 371, 870], "ζ = 1/4": [47, 54, 63, 76, 88, 93, 95, 110, 120, 121, 122, 131, 143, 153, 159, 164, 181, 348, 350, 369, 866], "ζ = 1/3*": [48, 54, 75, 84, 86, 88, 106, 107, 119, 123, 124, 140, 148, 153, 154, 165, 166, 348, 350, 368, 866], "ζ = 1/2": [53, 53, 64, 86, 88, 91, 94, 103, 106, 119, 120, 140, 145, 157, 165, 167, 168, 348, 350, 369, 869]}, "(0, 0, ζ)": {"ζ = 0": [0, 0, 0, 55, 55, 78, 95, 107, 107, 123, 123, 123, 162, 162, 162, 162, 188, 347, 347, 374, 900], "ζ = 3/8*": [7, 7, 27, 53, 53, 78, 96, 108, 108, 123, 123, 124, 162, 162, 163, 163, 184, 347, 347, 375, 900], "ζ = 3/4*": [15, 15, 50, 50, 50, 78, 101, 110, 110, 122, 122, 124, 162, 162, 163, 163, 172, 348, 348, 376, 900], "ζ = 9/8*": [22, 22, 44, 44, 63, 79, 110, 113, 113, 120, 120, 125, 157, 162, 162, 163, 163, 348, 348, 377, 900], "ζ = 3/2": [27, 27, 41, 41, 67, 79, 115, 115, 119, 119, 119, 124, 148, 162, 162, 163, 163, 348, 348, 378, 900]}}, "density_of_states": {"bin_width_cm-1": 50, "percent_of_modes": [5, 28, 29, 19, 0, 0, 9, 5, 0, 0, 0, 0, 0, 0, 0, 0, 0, 5]}, "mean_frequency_cm-1": 182, "mean_frequency_by_element_cm-1": {"K": 104, "Be": 478, "P": 192}, "debye_temperature_of_the_mean_frequency_K": 350, "widest_gap_cm-1": 487, "branch_groups": [{"branches": 17, "range_cm-1": [0, 210], "kinetic_energy_percent": {"K": 70, "P": 28}}, {"branches": 2, "range_cm-1": [347, 351], "kinetic_energy_percent": {"Be": 93}}, {"branches": 1, "range_cm-1": [368, 378], "kinetic_energy_percent": {"P": 99}}, {"branches": 1, "range_cm-1": [865, 900], "kinetic_energy_percent": {"Be": 87, "P": 13}}], "zero_point_energy_meV_per_atom": 33.9, "vibrational_free_energy_meV_per_atom": {"50 K": 33, "100 K": 28, "200 K": 5, "298 K": -28, "600 K": -172, "1000 K": -421}, "vibrational_entropy_J_per_K_mol_atoms": {"50 K": 5.4, "100 K": 14.7, "200 K": 28.0, "298 K": 36.8, "600 K": 53.3, "1000 K": 65.8}, "isochoric_heat_capacity_J_per_K_mol_atoms": {"50 K": 9.7, "100 K": 16.7, "200 K": 21.2, "298 K": 22.8, "600 K": 24.2, "1000 K": 24.7}, "isochoric_specific_heat_at_298_K_J_per_g_K": 0.701, "mean_on_site_force_constant_N_per_m": {"K": 28, "Be": 158, "P": 104}, "rms_displacement_along_one_axis_at_298_K_Å": {"K": 0.175, "Be": 0.134, "P": 0.148}, "rms_displacement_along_one_axis_at_0_K_Å": {"K": 0.07, "Be": 0.076, "P": 0.065}, "rms_displacement_by_axis_at_298_K_Å": {"K": {"c": 0.196, "perpendicular to c": 0.163}, "Be": {"c": 0.136, "perpendicular to c": 0.132}, "P": {"c": 0.132, "perpendicular to c": 0.155}}}, "structure": {"cell": {"a": 5.529, "c": 25.056}, "sites": [["K", "6c", 0, 0, 0.2085], ["K", "6c", 0, 0, 0.3761], ["Be", "3a", 0, 0, 0], ["P", "6c", 0, 0, 0.0791]], "relaxed_in": "r²SCAN+rVV10", "starting_structure": "a measured one from the Crystallography Open Database"}, "ground_state": {"method": "r²SCAN+rVV10", "program": "dft", "energy_above_hull_meV_per_atom": 0, "magnetic_order": "none"}, "notes_on_the_results": {"notes": ["The zone's boundary is listed only where a wave doubles the cell. The softest mode there has 65% of its kinetic energy on K and 35% on P, and moves the atoms mostly perpendicular to c."]}, "run_times": {"this_property": ["r²SCAN+rVV10 single point, 9 runs (7 atoms, 128 k-points): 11 to 20 s each on 4 vCPUs (AMD EPYC), summing to 2.5 min.", "r²SCAN+rVV10 single point, 46 runs: from 8 s (14 atoms, 64 k-points) to 27 s (28 atoms, 32 k-points) on 16 vCPUs (AMD EPYC), summing to 14 min.", "r²SCAN DFPT permittivity and Born charges with their ground state (7 atoms, 108 k-points, further k-points of its own for the field's response): 9 s on 16 vCPUs (AMD EPYC).", "phonopy, phonon spectrum and thermal properties from given force constants (7 atoms): 2 s on 4 vCPUs (AMD EPYC).", "phonopy, phonon density of states from given force constants (7 atoms): 2 s on 4 vCPUs (AMD EPYC).", "phonopy, phonon dispersion from given force constants (7 atoms): 2 s on 4 vCPUs (AMD EPYC).", "Together these used 3.8 vCPU-hours."]}}